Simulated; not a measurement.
{"formula": "Sr3Al3Ge2SbO14", "space_group": "P321", "property": "spin–orbit splittings at the band edges", "method": {"name": "r²SCAN with spin–orbit coupling", "program": "dft", "known_error": "In our tests on 11 semiconductors with no atom heavier than tellurium, r²SCAN's split-off energies were typically 5% under the measured ones (in Carrier and Wei, arXiv:cond-mat/0403409), while its gaps are usually too narrow, and its spin splittings have had only one test against measurement (Sakano et al., arXiv:1205.3005)."}, "notes": ["The bands, and so the gap, were made self-consistent with spin–orbit coupling, with no atom moved.", "Coordinates of k are in the reciprocal axes of the conventional cell.", "The remaining notes are on the crystal's structure and ground state.", "The gap in r²SCAN is typically 20 to 30% too narrow, by our tests."], "structure": {"cell": {"a": 8.311, "c": 5.051}, "sites": [["Sr", "3e", 0.4259, 0, 0], ["Al", "3f", 0.7512, 0, 0.5], ["Ge", "2d", "1/3", "2/3", 0.4771], ["Sb", "1a", 0, 0, 0], ["O", "2d", "1/3", "2/3", 0.8167], ["O", "6g", 0.0969, 0.2194, 0.7633], ["O", "6g", 0.1586, 0.6998, 0.3339]], "relaxed_in": "r²SCAN", "starting_structure": "a calculated one from the Materials Cloud three-dimensional crystals database, as copied in the data set Massive Atomic Diversity"}, "values": {"r²SCAN_gap_without_the_coupling_eV": 4.36, "r²SCAN_gap_with_the_coupling_eV": 4.36, "valence_top_at": "near k = (0, 0, 0.35)", "conduction_bottom_at": "Γ", "valence_spin_splitting_meV": 12, "conduction_spin_splitting_meV": 0, "conduction_spin_splitting_coefficient_α_eV_Å": "under 0.05"}, "ground_state": {"method": "r²SCAN", "program": "dft", "energy_above_hull_meV_per_atom": 0, "magnetic_order": "none"}, "notes_on_the_results": {"notes": ["Without the coupling, neither edge is a threefold level that lies clear of the other bands, so no split-off energy is given.", "Spins at the valence edge: the band's two branches lie 12 meV apart. The edge lies 0.181 Å⁻¹ from A, where time reversal makes them meet, and 50 meV higher than the band there. That is more than the splitting, so the edge has been moved by something else, and no Rashba coefficient describes it. Close to A the band's branches part by 2αk, with α of 0.46 eV Å along [0 0 1] and next to nothing across it, which doesn't count as the edge's.", "Spins at the conduction edge: the band's two branches lie within 1 meV of each other. Near Γ they have no splitting that is linear in k, or one with a coefficient under 0.05 eV Å."]}, "run_times": {"this_property": ["r²SCAN+SOC single point with band energies (23 atoms, 36 k-points, with a search for the band edges): 3.9 min on 16 vCPUs (AMD EPYC)."]}}